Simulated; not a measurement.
{"formula": "CaMgCu", "space_group": "Cmcm", "property": "orbital make-up of the electronic states", "method": {"name": "r²SCAN, with Löwdin's projections of the states", "program": "our DFT code", "known_error": "In our tests on 61 crystals, our DFT code and VASP agreed within 0.05 eV on a centre and 1 point on a share nine times in ten, but another choice of orbitals often changes a share by 10 to 60% of itself, and typically moves a centre by 0.1 eV, or by 0.3 for an early metal's d and 0.7 for a metal's p."}, "notes": ["Our DFT code projects the states on free atoms' orbitals, made orthogonal by Löwdin's method, and our own script averages over energy, so counts and shares are approximate.", "A shell's centre is the mean energy of the middle 80% of its filled states, over all its element's atoms, and its marks are the means around their 10% and 90% points. Its count includes its share of the bonds, so a formally empty shell has one too.", "Energies are from the Fermi level, and states are counted down to −12 eV. A shell may have gaps between its marks, so its centre is a mean and needn't be a level. Weight in a distant band can pull a mark far out, and the centre too.", "Densities of states are of both spins, and are converged to about 5%, except beside narrow peaks and in dips. Those at the Fermi level are averaged over about 0.1 eV, so beside a steep edge they take in its tail.", "The empty d shell of Ca is projected on for the shares, and not for the counts.", "The d shell of Ca is wide enough to take in part of the neighbours' states, so its weight at the Fermi level can be too high."], "caution": "Some of these results are doubtful; see the notes after them.", "structure": {"cell": {"a": 4.314, "b": 10.667, "c": 5.943}, "sites": [["Ca", "4c", 0, 0.2933, 0.25], ["Mg", "4a", 0, 0, 0], ["Cu", "4c", 0, 0.5797, 0.25]], "relaxed_in": "r²SCAN", "starting_structure": "a calculated one from the Alexandria database"}, "values": {"filled_shells": {"Cu 3d": {"electrons_per_atom": 9.9, "centre_eV": -2.95, "lower_mark_eV": -3.3, "upper_mark_eV": -2.6}}, "states_at_the_fermi_level_per_eV_per_atom": 0.51, "mean_states_per_eV_per_atom_in_ranges_from_the_fermi_level": {"−1.5 to 0 eV": 0.43, "−0.3 to 0 eV": 0.48, "0 to 0.3 eV": 0.5, "0 to 1.5 eV": 0.64}, "shares_at_the_fermi_level_percent": {"Ca 3d": 35, "Cu 3d": 3, "the rest": 62}, "states_at_the_fermi_level_per_eV_per_atom_of_its_element": {"Ca 3d": 0.53, "Cu 3d": 0.052}}, "ground_state": {"method": "r²SCAN", "program": "our DFT code", "energy_above_hull_meV_per_atom": 32, "magnetic_order": "none"}, "notes_on_the_results": {"notes": ["Within 1.5 eV of the Fermi level the density of states, per eV and atom and averaged over about 0.1 eV, is highest (0.90) at +1.30 eV. Within 1.5 eV of the Fermi level it is lowest (0.35) at the lower end of that range.", "The rest of the states lies in shells that aren't named, such as most elements' outer s, or in no orbital, as between the atoms. At the Fermi level it is so large that the named shells are a poor description. Most metals' empty p shells aren't projected on, so their neighbours' counts and shares take in part of that weight.", "The remaining notes are on the crystal's structure and ground state.", "Another structure of this formula, one from Alexandria in space group Pnma, lies 15 meV per atom below the crystal."]}, "run_times": {"this_property": ["Our DFT code, r²SCAN single point with density of states, 2 runs (6 atoms, 486 k-points, 3,179-point k-mesh for the density of states): 33 to 34 s each on 16 vCPUs (Intel Xeon).", "Of these, the runs added for the analysis of the shells (methods run: r²SCAN) used 9.1 vCPU-minutes.", "Of these, the runs added for the analysis of the Fermi level (methods run: r²SCAN) used 8.8 vCPU-minutes.", "A calculation may also rest on runs that weren't added for it."]}}